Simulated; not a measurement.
{"formula": "MgIrGa2", "space_group": "Cmcm", "property": "relaxed structure and formation energy", "method": {"name": "r²SCAN", "program": "our DFT code", "known_error": "On alloys and other crystals with few anions or none in our tests, it missed measured formation enthalpies by 0.05 eV per atom and volumes by 1.5% on average. Its competing phases and elements may have used any of our builds. Put on one zero, their energies agreed within 0.13 meV per atom in nine of ten, but about one magnetic run in fifty ended in another state."}, "notes": ["A learned potential took the relaxation's first steps, and DFT finished it. No distortion of lower symmetry was looked for, except any that an order of spins or orbitals brings, so the crystal may be unstable against one.", "The values with spin–orbit coupling rest on a further run, with no atom moved. All the others leave it out. In our tests on six compounds, our DFT code and VASP differed by 0.01 eV per atom on average in the coupling's effect on the formation energy.", "The hull is built from a list of measured and predicted phases of these elements, in the same method. Most of those were relaxed by a learned potential and then loosely by DFT, which in a few left the potential's cell as it was.", "In our tests the cohesive energies of 22 transition metals missed by 0.4 eV per atom on average, and a compound carries its elements' errors in proportion.", "The states at the Fermi level are averaged over about 0.1 eV.", "The formation energy is relative to hcp Mg, fcc Ir and α-Ga."], "values": {"formation_energy_eV_per_atom": -0.486, "energy_above_hull_meV_per_atom": 63, "cohesive_energy_eV_per_atom": 4.11, "band_gap_eV": 0.0, "states_at_fermi_level_per_eV_per_atom": 0.29, "unenhanced_sommerfeld_coefficient_mJ_per_K2_per_mol_of_atoms": 0.69, "density_g_per_cm3": 8.84, "volume_Å3_per_atom": 16.71, "magnetic_order": "none", "formation_energy_with_spin_orbit_eV_per_atom": -0.476, "band_gap_with_spin_orbit_eV": 0.0, "states_at_fermi_level_with_spin_orbit_per_eV_per_atom": 0.29, "dimensions_of_bonding": 3, "is_polar": false, "nearest_neighbours_Å": {"Ir–Ga": 2.54, "Mg–Ir": 2.68}, "neighbours": {"Mg": "3 Ir (1 at 2.68 and 2 at 2.77 Å) and 10 Ga (4 at 3.01, 4 at 3.10 and 2 at 3.21 Å)", "Ir": "6 Ga (4 at 2.54 and 2 at 2.58 Å) and 3 Mg (1 at 2.68 and 2 at 2.77 Å)", "Ga": "3 Ir (2 at 2.54 and 1 at 2.58 Å), 4 Ga (1 at 2.77, 2 at 2.84 and 1 at 3.13 Å) and 5 Mg (2 at 3.01, 2 at 3.10 and 1 at 3.21 Å)"}, "shortest_distances_of_other_pairs_Å": {"Mg–Mg": 3.72, "Ir–Ir": 3.72}, "lowest_mixture_of_other_formulas": [{"formula": "Mg3Ir2Ga3", "space_group": "P3m1", "share_of_atoms": 0.542, "formation_energy_eV_per_atom": -0.528, "structure_is_from": "our own calculations"}, {"formula": "Ir4Ga9", "space_group": "I4_1/acd", "share_of_atoms": 0.271, "formation_energy_eV_per_atom": -0.486, "structure_is_by_analogy": true}, {"formula": "Mg3Ir2Ga7", "space_group": "C2/c", "share_of_atoms": 0.188, "formation_energy_eV_per_atom": -0.4, "structure_is_by_analogy": true}], "energy_above_that_mixture_meV_per_atom": 6}, "structure": {"cell": {"a": 3.723, "b": 9.455, "c": 7.596}, "sites": [["Mg", "4c", 0, 0.0618, 0.25], ["Ir", "4c", 0, 0.7786, 0.25], ["Ga", "8f", 0, 0.3577, 0.0441]], "relaxed_in": "r²SCAN", "before_relaxation": {"source": "a calculated one from the Alexandria database", "space_group": "Cmcm", "cell": {"a": 3.794, "b": 9.467, "c": 7.691}, "sites": [["Mg", "4c", 0, 0.0626, 0.25], ["Ir", "4c", 0, 0.778, 0.25], ["Ga", "8f", 0, 0.3567, 0.0465]]}}, "notes_on_the_results": {"notes": ["The crystal lies 63 meV per atom above another structure of this formula, one built by analogy with a form of MgCoGa₂, in space group P2_1/c. That structure has a formation energy of −0.549 eV per atom and 16.5 Å³ per atom, and is listed with 16 atoms in its primitive cell. On its own mesh of k-points, that structure's gap is 0.2 eV in r²SCAN (a full calculation, which looks between those k-points, may find it up to 1 eV narrower, or closed).", "No moments survive from a start with parallel spins."]}, "run_times": {"relaxation_and_ground_state": ["The learned potential PET-MAD, first guess at the structure, which DFT may not use (8 atoms): 13 s on 4 vCPUs (AMD EPYC).", "Our DFT code, r²SCAN single point, 4 runs (8 atoms): from 11 s (72 k-points, spin-polarised) to 22 s (240 k-points, spin-polarised, light settings) on 4 vCPUs (Intel Xeon), summing to 67 s.", "Our DFT code, r²SCAN relaxation, 2 runs (8 atoms): 11 s (288 k-points, 6 steps) and 38 s (800 k-points, 7 steps) on 16 vCPUs (Intel Xeon).", "Our DFT code, r²SCAN single point with band energies (8 atoms, 432 k-points, bands at 292 k-points): 17 s on 16 vCPUs (Intel Xeon).", "Our DFT code, r²SCAN single point with density of states (8 atoms, 144 k-points, 1,152-point k-mesh for the density of states): 23 s on 4 vCPUs (Intel Xeon).", "Our DFT code, r²SCAN+SOC single point with density of states (8 atoms, 144 k-points, 1,152-point k-mesh for the density of states): 41 s on 16 vCPUs (Intel Xeon).", "Together these used 35 vCPU-minutes."]}}